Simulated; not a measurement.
{"property": "hyperfine couplings of a paramagnetic defect, as ESR and ENDOR would see them", "host": "diamond", "formula": "C", "defect": "Ru on a site of C", "symbol": "Ru_C", "charge": 1, "spin_S": "1/2", "method": "Every coupling is calculated by DFT, and not measured, in the plane-wave PAW program VASP 6.6.1 (a patched build), with the tensors as in Szász, Hornos, Marsman and Gali (Phys. Rev. B 88, 075202). Each is under its method's name: the screened hybrid HSE06; DD-PBE0, an unscreened hybrid with a share of 1/ε∞ = 0.173 of exact exchange (with ε∞ from r²SCAN in our DFT code); the meta-GGA r²SCAN; or the GGA PBEsol. With less exact exchange a trapped carrier tends to spread further. The cell has 216 sites, on r²SCAN's lattice from our DFT code, with the Γ point alone, a cutoff of 400 eV and the PAW files C and Ru_sv_GW. The starting structure and the spin came from an earlier search over sites, shapes and spins, in r²SCAN and HSE06 in our DFT code. HSE06 relaxed it at that spin, aiming at forces under 0.05 eV/Å. Each method was then made self-consistent at that one structure and spin, from HSE06's orbitals. The contact term includes VASP's perturbative term for the core's polarisation at C and Ru, which VASP finds with a GGA's potential in every method. The calculation is scalar-relativistic, with no spin–orbit coupling, and so has no g shift and no orbital term. It has no vibrations either. Nuclear spins, moments and abundances are from EasySpin's table, after Stone (IAEA INDC(NDS)-0658 and 0650).", "lab_check": "For transition-metal guests' own nuclei, the method missed its check against 28 measured couplings: HSE06's median error in a coupling's size was 39%, with 8 within 30%. DD-PBE0's was 39%, r²SCAN's 51% and PBEsol's 48%. Even the 16 d³ and d⁵ ions of V to Fe, which have little orbital moment, were all too small in size in HSE06, by 30 to 57%. The 5 d⁷ and d⁸ ions of Co, Ni and Cu, whose orbital term is left out, were all too large, by 15 to 216%. For nuclei other than transition-metal guests' own, the method passed its check against 73 measured couplings of 45 centres: HSE06's median error in a coupling's size was 7%, with 65 within 30%. DD-PBE0's was 7%, r²SCAN's 10% and PBEsol's 19%. HSE06's median error in 16 measured quadrupole couplings' sizes was 8%, and 58 of 71 centres had the point group of their source's model. Signs weren't checked, and many of the measured values were read from abstracts or from others' tables. Another 8 measured centres have no finished calculation.", "known_error": "In tests in HSE06 on a few centres, the largest coupling of the atom with the most spin changed by up to 7% in a cell twice as large (5 centres, in SiC, AlN, Si₃N₄ and HfO₂), by up to 3% with a higher cutoff and finer grids (9 centres), and by under 1% when relaxed further (10). In the first two of those tests, weaker couplings changed by up to 11% and 6%. All of those were at the Γ point. For five more centres in smaller cells of InGaZnO₄, In₂O₃ and ZnO, three of them at a mean-value point, the higher cutoff and finer grids changed none by over 4%. In narrower gaps the spin reaches further, and the errors are larger: for Se⁺ in Si, in PBEsol, 512 sites on a mesh changed the nearest Si's coupling by about 20%, and a weaker one by over a factor of two. Each PAW file was tested on a few small radicals or free ions, against all-electron X2C in PySCF in the same functional, with the coupling's operator by our own code. Each isotope below has VASP's error in a for the worst test with s-like spin, and for the worst with pure p or d spin, whose a comes from polarisation alone, where there was such a test. Those errors are percentages of the all-electron HSE06 value, and a positive one lies on the side away from zero. With p or d spin, much of r²SCAN's and PBEsol's difference from HSE06 in a is this error in the core's treatment, so b and the atoms' spins compare the functionals more fairly. The field gradients weren't tested in that way. Quadrupole couplings of B, Zn, Ga, Ge and In may be somewhat off. Searching 47 defects again, with three times the random moves, found a state that was over 0.1 eV lower at 5 of their 154 stable charges (3%), all in oxides.", "definitions": "Couplings are for H = S·A·I, with the state's whole spin S, and include the sign of the isotope's magnetic moment. The isotropic part a is the contact term. The axial part b is half of the dipolar principal value of largest size, so an axial tensor has a + 2b along its axis and a − b across it. At g = 2, 28.0 MHz splits a line by 1 mT. Vzz is the electric field gradient's principal value of largest size, and η is |Vxx − Vyy|/|Vzz|. In the methods other than HSE06, b and Vzz are from the principal values whose axes lie nearest to HSE06's. An atom's spin is the net spin, in electrons, of all the space that is nearer to it than to any other atom, so a vacancy's is shared among its neighbours. The parts by angular momentum are those within its PAW sphere, which misses much of a diffuse orbital and can take in some of a neighbour's. Places are in Å from the defect's middle. They and the axes are in the Cartesian frame of the primitive cell below. A small v is a vacancy.", "notes": ["In PBEsol most of the spin has spread or moved to other atoms than HSE06's, as when the level falls in a band, so the values there aren't of the same state.", "In r²SCAN and PBEsol a level is partly filled, or a filled one lies above an empty one, so there the state isn't a gapped ground state at this spin.", "Spin lies in the d shell of Ru. Except in high-spin d⁵ and octahedral d³, the missing orbital term can change its couplings by up to a factor of three, or even their sign.", "A list of an atom's neighbours stops at twelve, so more can lie within its range of lengths.", "The quadrupole coupling of Ru may be somewhat off, through its PAW file."], "structure_in_HSE06": {"in_words": "One Ru lies on a 4-fold site of C, with 12 C at 1.82 to 2.58 Å.", "atoms_as_element_x_y_z_spin": ["Ru 0.00 0.00 0.00 0.79", "C -1.06 -1.05 1.05 0.00", "C -1.06 1.05 -1.05 0.00", "C 1.07 1.04 1.04 0.00", "C 1.07 -1.04 -1.04 0.00"]}, "spin_on_all_atoms_by_element": {"HSE06": {"C": 0.21, "Ru": 0.79}, "DD-PBE0": {"C": 0.24, "Ru": 0.76}, "r²SCAN": {"C": 0.56, "Ru": 0.44}, "PBEsol": {"C": 0.69, "Ru": 0.31}}, "isotopes": {"¹⁰¹Ru": {"I": "5/2", "γ/2π_MHz/T": -2.195, "Q_barn": 0.46, "natural_abundance_percent": 17.06, "tests_on_radicals": {"with pure d spin": {"all_electron_a_in_HSE06_MHz": 149, "VASP's_error_percent": {"HSE06": 1, "r²SCAN": 4, "PBEsol": 0}}}}, "¹³C": {"I": "1/2", "γ/2π_MHz/T": 10.708, "natural_abundance_percent": 1.07, "tests_on_radicals": {"with s-like spin": {"all_electron_a_in_HSE06_MHz": 288, "VASP's_error_percent": {"HSE06": 1, "r²SCAN": 9, "PBEsol": 5}}, "with pure p spin": {"all_electron_a_in_HSE06_MHz": 83.2, "VASP's_error_percent": {"HSE06": 5, "r²SCAN": 40, "PBEsol": 19}}, "VASP's_error_in_b_in_HSE06_percent": 3}}}, "about_the_shells": "No symmetry was imposed on the runs. The approximate point group has those of the crystal's operations that keep the nearby atoms within 0.07 Å (0.2 Å in a flexible network, if its bonds match), and the main spins and their couplings within 15%, in HSE06 or on a mesh if one was run. Spins and tensors are averaged over it, since the supercell and its k-point often have less symmetry than the defect. Where they split like nuclei by more than that, the group found is too low. A shell is the nuclei of one element that lie about as far from the defect's middle and whose principal values match within about 5% of the largest, by symmetry or by chance. Its values are their mean, and its place, neighbours and axis are those of one of them. Only the defect's own atoms, those with the most spin and the most strongly coupled are given, and none that lies nearly as close to the defect's image in the next cell. The values are for one frozen structure, whose spin can be gathered on fewer atoms than ESR finds. A real centre that hops or tunnels between like distortions shows their average, and one on another of the host's sites may differ.", "approximate_point_group": "D2d", "shells": [{"nucleus": "¹⁰¹Ru", "count": 1, "role": "the defect's own and the one with the most spin in HSE06", "place_Å": "0.00 0.00 0.00", "neighbours": "12 C at 1.82 to 2.58 Å", "spin_on_each_atom": {"HSE06": 0.789, "DD-PBE0": 0.763, "r²SCAN": 0.436, "PBEsol": 0.314}, "spin_in_its_sphere_in_HSE06": {"s": 0.007, "p": -0.003, "d": 0.77, "f": -0.001}, "isotropic_a_MHz": {"HSE06": 37.2, "DD-PBE0": 34.3, "r²SCAN": 12.0, "PBEsol": 7.56}, "core's_part_of_a_in_HSE06_MHz": 19.6, "axial_b_MHz": {"HSE06": -33.9, "DD-PBE0": -33.4, "r²SCAN": -17.5, "PBEsol": -14.0}, "principal_values_in_HSE06_MHz": [71.1, 71.1, -30.7], "axis_of_b_in_HSE06": "1.00 0.00 0.00", "quadrupole_coupling_eQVzz/h_MHz": {"HSE06": 202, "DD-PBE0": 198, "r²SCAN": 104, "PBEsol": 77.4}, "η_in_HSE06": 0.0}, {"nucleus": "¹³C", "count": 4, "place_Å": "0.00 1.81 -1.82", "from_the_nearest_atom_with_the_most_spin_Å": 2.57, "neighbours": "4 C at 1.52 to 1.56 Å", "spin_on_each_atom": {"HSE06": 0.028, "DD-PBE0": 0.029, "r²SCAN": 0.019, "PBEsol": 0.015}, "spin_in_its_sphere_in_HSE06": {"s": 0.005, "p": 0.018}, "isotropic_a_MHz": {"HSE06": 30.3, "DD-PBE0": 30.2, "r²SCAN": 19.9, "PBEsol": 14.4}, "core's_part_of_a_in_HSE06_MHz": -3.19, "axial_b_MHz": {"HSE06": 3.98, "DD-PBE0": 4.15, "r²SCAN": 2.51, "PBEsol": 1.72}, "principal_values_in_HSE06_MHz": [38.2, 26.3, 26.3], "axis_of_b_in_HSE06": "-0.34 -0.67 0.67"}, {"nucleus": "¹³C", "count": 4, "place_Å": "-1.06 1.05 -1.05", "from_the_nearest_atom_with_the_most_spin_Å": 1.82, "neighbours": "3 C at 1.51 to 1.52 Å and 1 Ru at 1.82 Å", "spin_on_each_atom": {"HSE06": 0.005, "DD-PBE0": 0.007, "r²SCAN": 0.004, "PBEsol": 0.007}, "spin_in_its_sphere_in_HSE06": {"s": -0.002, "p": -0.01}, "isotropic_a_MHz": {"HSE06": -14.1, "DD-PBE0": -12.9, "r²SCAN": -7.4, "PBEsol": -4.21}, "core's_part_of_a_in_HSE06_MHz": 1.91, "axial_b_MHz": {"HSE06": 1.35, "DD-PBE0": 1.44, "r²SCAN": 0.9, "PBEsol": 0.7}, "principal_values_in_HSE06_MHz": [-15.7, -15.3, -11.4], "axis_of_b_in_HSE06": "0.52 0.60 -0.60"}, {"nucleus": "¹³C", "count": 8, "place_Å": "-1.83 0.01 -1.83", "from_the_nearest_atom_with_the_most_spin_Å": 2.58, "neighbours": "4 C at 1.51 to 1.56 Å", "spin_on_each_atom": {"HSE06": 0.006, "DD-PBE0": 0.006, "r²SCAN": 0.005, "PBEsol": 0.005}, "spin_in_its_sphere_in_HSE06": {"s": 0.001, "p": 0.004}, "isotropic_a_MHz": {"HSE06": 7.01, "DD-PBE0": 6.98, "r²SCAN": 4.62, "PBEsol": 3.36}, "core's_part_of_a_in_HSE06_MHz": -0.61, "axial_b_MHz": {"HSE06": 1.47, "DD-PBE0": 1.47, "r²SCAN": 0.87, "PBEsol": 0.61}, "principal_values_in_HSE06_MHz": [9.96, 5.64, 5.44], "axis_of_b_in_HSE06": "0.63 0.18 0.75"}, {"nucleus": "¹³C", "count": 4, "place_Å": "0.90 -2.70 -2.70", "from_the_nearest_atom_with_the_most_spin_Å": 3.92, "neighbours": "4 C at 1.53 to 1.55 Å", "spin_on_each_atom": {"HSE06": 0.006, "DD-PBE0": 0.007, "r²SCAN": 0.006, "PBEsol": 0.006}, "spin_in_its_sphere_in_HSE06": {"s": 0.001, "p": 0.004}, "isotropic_a_MHz": {"HSE06": 3.99, "DD-PBE0": 4.17, "r²SCAN": 2.69, "PBEsol": 1.91}, "core's_part_of_a_in_HSE06_MHz": -0.72, "axial_b_MHz": {"HSE06": 1.07, "DD-PBE0": 1.17, "r²SCAN": 0.64, "PBEsol": 0.43}, "principal_values_in_HSE06_MHz": [6.13, 2.98, 2.85], "axis_of_b_in_HSE06": "-0.34 0.67 0.67"}, {"nucleus": "¹³C", "count": 4, "place_Å": "0.01 3.57 3.57", "from_the_nearest_atom_with_the_most_spin_Å": 5.05, "neighbours": "4 C at 1.53 to 1.54 Å", "spin_on_each_atom": {"HSE06": 0.003, "DD-PBE0": 0.003, "r²SCAN": 0.004, "PBEsol": 0.004}, "spin_in_its_sphere_in_HSE06": {"p": 0.002}, "isotropic_a_MHz": {"HSE06": 2.04, "DD-PBE0": 2.16, "r²SCAN": 1.51, "PBEsol": 0.94}, "core's_part_of_a_in_HSE06_MHz": -0.27, "axial_b_MHz": {"HSE06": 0.41, "DD-PBE0": 0.47, "r²SCAN": 0.3, "PBEsol": 0.0}, "principal_values_in_HSE06_MHz": [2.86, 1.67, 1.58], "axis_of_b_in_HSE06": "-0.33 0.67 0.67"}, {"nucleus": "¹³C", "count": 4, "place_Å": "-2.69 0.89 0.89", "from_the_nearest_atom_with_the_most_spin_Å": 2.97, "neighbours": "4 C at 1.54 to 1.56 Å", "spin_on_each_atom": {"HSE06": 0.0, "DD-PBE0": 0.0, "r²SCAN": 0.002, "PBEsol": 0.003}, "spin_in_its_sphere_in_HSE06": {"p": -0.001}, "isotropic_a_MHz": {"HSE06": -1.26, "DD-PBE0": -1.14, "r²SCAN": -0.66, "PBEsol": -0.55}, "core's_part_of_a_in_HSE06_MHz": 0.08, "axial_b_MHz": {"HSE06": 0.74, "DD-PBE0": 0.73, "r²SCAN": 0.73, "PBEsol": 0.59}, "principal_values_in_HSE06_MHz": [-2.06, -1.94, 0.22], "axis_of_b_in_HSE06": "0.88 -0.34 -0.34"}, {"nucleus": "¹³C", "count": 8, "place_Å": "0.90 2.68 -0.89", "from_the_nearest_atom_with_the_most_spin_Å": 2.96, "neighbours": "4 C at 1.54 to 1.56 Å", "spin_on_each_atom": {"HSE06": -0.001, "DD-PBE0": -0.001, "r²SCAN": 0.001, "PBEsol": 0.002}, "spin_in_its_sphere_in_HSE06": {"p": -0.001}, "isotropic_a_MHz": {"HSE06": -1.25, "DD-PBE0": -1.2, "r²SCAN": -1.03, "PBEsol": -0.66}, "core's_part_of_a_in_HSE06_MHz": 0.18, "axial_b_MHz": {"HSE06": 0.66, "DD-PBE0": 0.64, "r²SCAN": 0.32, "PBEsol": 0.24}, "principal_values_in_HSE06_MHz": [-1.96, -1.87, 0.06], "axis_of_b_in_HSE06": "0.30 0.90 -0.30"}], "agreement_between_methods": {"about": "Each is against HSE06. The overlap is 1 − Σ|s − s′|/Σ(|s| + |s′|) over all atoms, and is 1 where their spins are the same. The counts and the mean are over the shells above that have a principal value of 5 MHz or more in HSE06, and the mean is of the changes' sizes, in the principal value whose axis lies nearest to that of HSE06's largest.", "DD-PBE0": {"overlap_of_the_atoms'_spins": 0.97, "shells_with_the_same_sign_of_a": "5 of 5", "same_strongest_shell": true, "mean_change_in_the_largest_principal_value_percent": 4}, "r²SCAN": {"overlap_of_the_atoms'_spins": 0.61, "shells_with_the_same_sign_of_a": "5 of 5", "same_strongest_shell": true, "mean_change_in_the_largest_principal_value_percent": 42}, "PBEsol": {"overlap_of_the_atoms'_spins": 0.47, "shells_with_the_same_sign_of_a": "5 of 5", "same_strongest_shell": true, "mean_change_in_the_largest_principal_value_percent": 60}}, "host_crystal": {"space_group": "Fd-3m", "primitive_cell_Å": ["0.0000 1.7799 -1.7799", "-1.7799 -1.7799 0.0000", "0.0000 1.7799 1.7799"], "supercell_matrix": [[-3, 0, 3], [-3, 0, -3], [-3, -6, -3]], "nearest_image_Å": 10.7}, "run_times": ["a rough start in PBEsol or PBEsol+U, an HSE06 relaxation, and the couplings in HSE06 and then in the three other methods, in VASP (216 atoms): 4,922 s on 16 vCPUs (Intel Xeon)."]}